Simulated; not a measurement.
{"formula": "Sc2Ru5GaB2", "space_group": "P4/mbm", "property": "electric field gradients and quadrupole couplings", "method": {"name": "r²SCAN", "program": "dft", "known_error": "In our tests on 74 crystals, 83 quadrupole couplings of various elements lay typically 10% from the measured ones, and within 25% four times in five, though small ones can be far off."}, "notes": ["The gradients are for atoms at rest. Vzz is the tensor's principal value of largest size. A coupling is the size of eQVzz/h, for the isotope's tabulated quadrupole moment Q (Stone, IAEA, INDC(NDS)-0833, 2021). A site's number counts its element's sites in the structure's order."], "caution": "Some of these results are doubtful; see the notes after them.", "values": {"sites": {"Sc": {"Vzz_1e21_V_per_m2": -2.55, "asymmetry": 0.98, "isotope": "45Sc", "quadrupole_coupling_size_MHz": 13.6, "highest_NQR_line_MHz": 2.61}, "Ru1": {"Vzz_1e21_V_per_m2": -7.25, "asymmetry": 0.86, "isotope": "101Ru", "quadrupole_coupling_size_MHz": 80.7, "highest_NQR_line_MHz": 21.8}, "Ru2": {"Vzz_1e21_V_per_m2": 3.15, "asymmetry": 0.33, "isotope": "101Ru", "quadrupole_coupling_size_MHz": 35.0, "highest_NQR_line_MHz": 10.3}, "Ga": {"Vzz_1e21_V_per_m2": 3.56, "asymmetry": 0.0, "Vzz_axis": "along c", "isotope": "69Ga", "quadrupole_coupling_size_MHz": 14.7, "highest_NQR_line_MHz": 7.36}, "B": {"Vzz_1e21_V_per_m2": 0.2, "asymmetry": 0.66, "isotope": "11B", "quadrupole_coupling_size_MHz": 0.193, "highest_NQR_line_MHz": 0.103}}}, "structure": {"cell": {"a": 9.299, "c": 3.023}, "sites": [["Sc", "4g", 0.1743, 0.6743, 0], ["Ru", "2c", 0, 0.5, 0.5], ["Ru", "8j", 0.0709, 0.2149, 0.5], ["Ga", "2a", 0, 0, 0], ["B", "4g", 0.3745, 0.8745, 0]], "relaxed_in": "r²SCAN", "starting_structure": "a calculated one from the Alexandria database"}, "ground_state": {"method": "r²SCAN", "program": "dft", "energy_above_hull_meV_per_atom": 0, "magnetic_order": "none"}, "notes_on_the_results": {"notes": ["By Löwdin's projections, Ga's p orbital along the axis of Vzz holds 0.73 electrons, and the two across it 0.86 each on average. These counts move charge from anions to cations, so they compare only between sites with like neighbours, and to about 0.03 electron. In our tests an imbalance of under 0.2 electron followed the gradient poorly.", "At Sc, Ru1, Ru2 and B, a coarser mesh of k-points may change the gradient by up to a quarter, or by 0.04 × 10²¹ V/m² where it is small.", "Where the asymmetry is near 1, Vzz's sign and axis say little."]}, "run_times": {"this_property": ["r²SCAN single point with electric field gradients, 2 runs (20 atoms): 14 s (700 k-points) and 14 s (352 k-points) on 16 vCPUs (AMD EPYC).", "r²SCAN single point (20 atoms, 352 k-points): 20 s on 16 vCPUs (AMD EPYC).", "Together these used 13 vCPU-minutes."]}}